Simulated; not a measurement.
{"formula": "Y2ZnMnO6", "space_group": "P2_1/c", "property": "relaxed structure and formation energy", "method": {"name": "r²SCAN+U (U = 1.7 eV on Mn)", "program": "dft", "known_error": "On oxides and halides with a U in our tests, it missed measured formation enthalpies by 0.03 eV per atom and volumes by 1% on average. Its competing phases and elements may have used any of our builds. Put on one zero, their energies agreed within 0.13 meV per atom in nine of ten, but about one magnetic run in fifty ended in another state."}, "notes": ["A learned potential took the relaxation's first steps, and DFT finished it. No distortion of lower symmetry was looked for, except any that an order of spins or orbitals brings, so the crystal may be unstable against one.", "The hull is built from a list of measured and predicted phases of these elements, in the same method. Most of those were relaxed by a learned potential and then loosely by DFT, which in a few left the potential's cell as it was.", "The energies of the metals with a U, and of O₂, F₂ and Cl₂, each have a shift that is fitted to measured formation enthalpies.", "A label such as O1 counts that element's sites, in the structure's order.", "The formation energy is relative to hcp Y (ferromagnetic in r²SCAN, unlike the real metal; the moments lower that metal by about 40 meV per Y atom), hcp Zn, Mn's fitted energy and O₂'s fitted energy.", "Our list of phases has no other structure of this formula, so none was compared.", "In our tests on oxides, the gap in r²SCAN with a U missed measured ones by 0.5 eV on average, and was about as often too wide as too narrow.", "r²SCAN+U can choose the wrong magnetic order, or give one to a crystal that really has none."], "values": {"formation_energy_eV_per_atom": -2.938, "energy_above_hull_meV_per_atom": 0, "band_gap_eV": 2.45, "gap_is_direct": false, "least_direct_gap_eV": 2.51, "density_g_per_cm3": 5.95, "volume_Å3_per_atom": 11.0, "magnetic_order": "ferromagnetic", "kind_of_order_is_decided_in_this_method": true, "net_moment_μB_per_formula_unit": 3.0, "dimensions_of_bonding": 3, "is_polar": false, "nearest_neighbours_Å": {"Mn–O": 1.9, "Zn–O": 2.05, "Y–O": 2.24}, "neighbours": {"Y": "8 O at 2.24 to 2.67 Å [1 more O at 3.15 Å]", "Zn": "6 O (2 at 2.05, 2 at 2.09 and 2 at 2.10 Å) [ZnO₆ octahedron, angles 87 to 93°]", "Mn": "6 O (4 at 1.90 and 2 at 1.92 Å) [MnO₆ octahedron]", "O1": "1 Mn at 1.90 Å, 1 Zn at 2.10 Å and 3 Y (1 at 2.27, 1 at 2.49 and 1 at 2.62 Å)", "O2": "1 Mn at 1.92 Å, 1 Zn at 2.09 Å and 3 Y (1 at 2.29, 1 at 2.47 and 1 at 2.67 Å)", "O3": "1 Mn at 1.90 Å, 1 Zn at 2.05 Å and 2 Y at 2.24 and 2.28 Å"}, "shortest_distances_of_other_pairs_Å": {"Y–Zn": 3.04, "Y–Mn": 3.05, "Y–Y": 3.7, "Zn–Mn": 3.76}, "lowest_mixture_of_other_formulas": [{"formula": "Y2Mn2O7", "space_group": "Fd-3m", "share_of_atoms": 0.55, "formation_energy_eV_per_atom": -2.906, "structure_is_from": "the Materials Project"}, {"formula": "Y2O3", "space_group": "Ia-3", "share_of_atoms": 0.25, "formation_energy_eV_per_atom": -3.96, "structure_is_from": "the Materials Project"}, {"formula": "ZnO", "space_group": "P6_3mc", "share_of_atoms": 0.2, "formation_energy_eV_per_atom": -1.71, "structure_is_from": "the Materials Project"}], "energy_above_that_mixture_meV_per_atom": -7}, "structure": {"cell": {"a": 5.246, "b": 5.579, "c": 9.141, "beta": 124.71}, "sites": [["Y", "4e", 0.2298, 0.0713, 0.7487], ["Zn", "2a", 0, 0, 0], ["Mn", "2d", 0.5, 0, 0.5], ["O", "4e", 0.1518, 0.184, 0.4478], ["O", "4e", 0.2627, 0.7095, 0.4416], ["O", "4e", 0.3685, 0.0381, 0.2599]], "relaxed_in": "r²SCAN+U (U = 1.7 eV on Mn)", "before_relaxation": {"source": "a calculated one from the Alexandria database", "space_group": "P2_1/c", "cell": {"a": 5.311, "b": 5.656, "c": 9.267, "beta": 124.63}, "sites": [["Y", "4e", 0.2283, 0.0717, 0.7483], ["Zn", "2a", 0, 0, 0], ["Mn", "2d", 0.5, 0, 0.5], ["O", "4e", 0.1495, 0.1841, 0.4461], ["O", "4e", 0.2595, 0.7088, 0.4388], ["O", "4e", 0.373, 0.0416, 0.26]]}}, "notes_on_the_results": {"notes": ["Through its 8 O, Y shares faces with 1 Zn and 1 Mn, edges with 4 Y, 2 Zn and 2 Mn, and corners with 6 Y, 1 Zn and 1 Mn. Through its 6 O, Zn shares faces with 2 Y, edges with 4 Y, and corners with 2 Y and 6 Mn. Through its 6 O, Mn shares faces with 2 Y, edges with 4 Y, and corners with 2 Y and 6 Zn.", "The relaxed crystal is itself among the listed phases, one from Alexandria.", "Occupations of the d shells' natural orbitals, out of 1 for each spin, with U = 1.7 eV on Mn: Mn, majority 0.99 × 3, 0.49 × 2 and minority 0.33, 0.32, 0.13 × 2, 0.12.", "The band gap is indirect, from the zone-boundary point k = (0.5, 0, 0) to the zone-boundary point k = (0.5, 0.5, −0.5). Both edges of the gap belong to the majority spin. The least direct gap within one spin lies at the zone-boundary point k = (0.5, 0.5, −0.5). Here k is in the reciprocal axes of the conventional cell."]}, "run_times": {"relaxation_and_ground_state": ["The learned potential PET-OMat, first guess at the structure, which DFT may not use (20 atoms): 14 s on 4 vCPUs (AMD EPYC).", "r²SCAN+U single point, 5 runs (20 atoms, 48 k-points): from 14 s (light settings) to 23 s (spin-polarised) on 4 vCPUs (AMD EPYC), summing to 96 s.", "r²SCAN+U single point, 11 runs (spin-polarised): from 8 s (20 atoms, 48 k-points, light settings) to 73 s (40 atoms, 96 k-points) on 16 vCPUs (AMD EPYC), summing to 4.2 min.", "r²SCAN+U relaxation (20 atoms, 48 k-points, spin-polarised, 6 steps): 15 s on 16 vCPUs (AMD EPYC).", "r²SCAN+U single point with band energies, 3 runs (20 atoms, 192 k-points, spin-polarised): from 18 s (bands at 10 k-points) to 33 s (bands at 113 k-points) on 16 vCPUs (AMD EPYC), summing to 73 s.", "Together these used 98 vCPU-minutes."]}}